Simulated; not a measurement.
{"fragment": "SiH2Cl2", "formula": "SiH2Cl2", "covered_by": "Ni*, 18 in the cell, or 15.6 a nm²", "face": "NiSi₂(111)", "about": "Part of a network of reactions for the thermal atomic layer deposition of NiSi2 on itself. The slab was cut from the crystal at rev-vdW-DF2's lattice (a = 5.437 Å), and is 10.9 Å thick, with its lowest 50% of atoms held and Si outermost. In rev-vdW-DF2 it had the lowest surface energy of 18 endings of 9 low-index faces that aren't polar, each in its smallest cell, at chemical potentials midway between those of the film's equilibria with its two neighbouring solids. In rev-vdW-DF2's tests of this slab with Cl, CO and an adatom, a finer k-mesh than the energies' moved an energy of adsorption by up to 0.02 eV (2.5%), a wider cell (where the site was the same) by 0.009 eV (1.1%), and more held layers by 0.01 eV (1.2%), where the percentages are of those energies' mean size.", "method": "Plane-wave PAW DFT in our DFT code. rev-vdW-DF2 made the structures and vibrations, from starts that learned potentials proposed, and r²SCAN+rVV10, optB88-vdW and RPBE are single points on those structures. optB88-vdW is close kin to rev-vdW-DF2, so their agreement shows little. RPBE has no dispersion, so it binds large fragments too weakly, to the slab and to each other. A star marks what is adsorbed. Energies are electronic, with no zero-point energy unless they say so. PET-MAD ran with D3 dispersion. The slab is Ni36Si72, with its lowest 54 atoms held, in a cell of 1.15 nm² by 30 Å, with a dipole correction. Its k-mesh is 2×2 shifted for structures and 3×3 shifted for energies, which are extrapolated from a Gaussian smearing of 0.2 eV. Each energy had a search for lower electronic states. rev-vdW-DF2's also tested for a magnet, and the other methods have spin only where it found one. But r²SCAN+rVV10, which favours magnets, was tried with spin on this layer in any case. In a bond or a structure the slab's atoms are marked (s) and the layer's (l), and z is from the slab's highest atom under the layer alone. Atoms count as bonded within 1.22 times the sum of their covalent radii plus 0.1 Å, and hollows of different stacking aren't told apart. Wavenumbers are with the slab held still, so by the reduced mass the stretch of a bond to one of its atoms is too low, by up to about half where that atom is much the lighter. The layer is held still too, so the stretch of a heavy atom's bond to one of its light atoms can be several times too low. The layer serves as the surface. Its atoms stay near their places in the lowest arrangement found in which all touch the slab, and none of the slab's moves by over about 1.8 Å. Each energy is taken against that layer alone. Whatever the equation names is added to the whole layer. Whether such a layer would form, or last at a process's temperature, isn't tested here.", "the_layer_alone_in_rev-vdW-DF2": {"copies_by_their_bonds": {"Ni to 3 Ni and 4 Si": 9, "Ni to 1 Ni and 3 Si": 9}, "contacts_of_bonding_length_between_copies": {"Ni–Ni": 27}, "it_rebuilds_the_face": "It moves atoms of the slab by up to about 1.4 Å."}, "known_errors": ["Against 9 binding energies of H, O and small molecules on Ru, Rh and Ir, derived from measurements, the mean absolute error was 0.33 eV (29% of the mean size) in rev-vdW-DF2, 0.49 (43%) in r²SCAN+rVV10, 0.33 (29%) in optB88-vdW and 0.29 (25%) in RPBE. In rev-vdW-DF2, all of them were too strong. RPBE's error is mostly that of NH₃ and two alkanes, which it binds too weakly or not at all. In rev-vdW-DF2, 7 differences between them of over 0.2 eV (0.61 on average) were 25% off, and 100% had the right sign. So rev-vdW-DF2 missed our pass mark (0.2 eV and 25%, with differences under 50% off and 85% right in sign). Trends between faces are barely tested. No measured case had a halogen, a precursor or a large ligand, or was on Mo or a compound.", "That check is of clean faces. Among spectators only two values were checked, water's binding among O on Ru and CO's barrier to burning among O on Rh (with 0.44 of a layer, against the measured 0.5), and the mean absolute error was 0.18 eV (20% of the mean size) in rev-vdW-DF2, 0.33 (37%) in r²SCAN+rVV10, 0.18 (21%) in optB88-vdW and 0.27 (30%) in RPBE. These are too few for a pass.", "A lower arrangement may exist. A fragment that is no step's reactant has seldom had such a start.", "Of 161 random states and tops on covered faces, a search twice as long from another seed found one lower by over 0.1 eV for 29 (18%), by 1.12 eV at most, and only a higher one for 25. It found one for 1 of the 2 that had none.", "In 14 random cases with no spin in the narrower cells, VASP's r²SCAN+rVV10 gave the saddles' heights over their two ends within 0.008 eV of this program's on average (1.0% of their mean size), and 0.04 eV at worst."], "search": "The learned potential PET-MAD relaxed 112 starts, and then 64 changes to the lowest. The starts brought the free molecule down onto the layer, and as that could bond its centre to the surface, 48 more were docked. Another learned potential relaxed the lowest again, with more starts. DFT relaxed 4 of the proposed structures.", "reaction": "SiH2Cl2(g) → SiH2Cl2*", "its_energy_eV": {"covered": {"rev-vdW-DF2": -1.84, "r²SCAN+rVV10": -2.21, "optB88-vdW": -1.65, "RPBE": -0.85, "range": "1.36 eV, 83% of their mean size (0.56 eV without RPBE)", "signs": "agree"}, "clean": {"rev-vdW-DF2": -0.36, "r²SCAN+rVV10": -0.37, "optB88-vdW": -0.45, "RPBE": 0.19}}, "rise_from_the_clean_face_eV": {"rev-vdW-DF2": -1.48, "r²SCAN+rVV10": -1.84, "optB88-vdW": -1.21, "RPBE": -1.04, "range": "0.80 eV, 57% of their mean size (0.63 eV without RPBE)", "signs": "agree"}, "in_rev-vdW-DF2": {"bonded": "Si to 2 Ni and 1 Si; H to 1 Ni (×2); Cl to 1 Ni", "bonded_on_the_clean_face": "no bond to the slab", "bonds_to_the_slab_Å": {"Si2–Ni(l)": [2.3, 2.3], "Si2–Si(s)": [2.81], "H3–Ni(l)": [1.53], "H4–Ni(l)": [1.53], "Cl5–Ni(l)": [2.33]}, "own_bonds_Å": {"Cl1–Si2": 2.08, "Si2–H3": 1.77, "Si2–H4": 1.77, "Si2–Cl5": 2.2}, "bader_charge_e": -0.17, "bader_charges_e": {"Cl1": -0.73, "Si2": 1.9, "H3": -0.34, "H4": -0.34, "Cl5": -0.66}, "work_function_eV": {"the_layer_alone": 4.96, "with_it": 5.21}, "wavenumbers_cm-1": "61 69 90 129 171 207 256 363 487 496 512 811 849 1753 1754", "structure_Å": "Cl1 0.00 0.00 3.81; Si2 1.02 0.59 2.09; H3 0.20 2.16 2.12; H4 1.95 -0.92 2.12; Cl5 2.83 1.62 2.78; Si(s) 1.75 1.00 -0.59; Ni(l) 1.66 -1.06 0.62; Ni(l) -0.08 1.96 0.62; Ni(l) 3.57 2.05 0.62"}, "notes": ["SiH2Cl2* is bound differently on the clean face (no bond to the slab), so the two faces' values are of unlike states."], "doubts": ["Some of these results are doubtful; see the notes after them."], "notes_on_the_results": {"doubts": ["In rev-vdW-DF2 1 of 4 starts of SiH2Cl2* didn't stay as they were. The lowest of those became SiHCl2* + H*, 0.26 eV above the given state, which may be short-lived.", "On PET-MAD 25 of 112 starts of SiH2Cl2* broke up, so it may split as it lands. Its state is only the lowest that stayed whole."]}, "run_times": ["a search for a fragment's layers with the learned potential PET-MAD (135 atoms): 3,081 s on 16 vCPUs (AMD EPYC).", "anneals by molecular dynamics, and relaxations with a learned potential, and not DFT (126 atoms): 50 s on one shared H100.", "relaxations with a learned potential, and not DFT, 2 runs (126 to 131 atoms): 1 to 25 s each on one shared H100.", "rev-vdW-DF2 relaxation of a slab in our DFT code, 7 runs (126 to 131 atoms): 175 to 279 s each on 16 vCPUs (AMD EPYC, Intel Xeon).", "rev-vdW-DF2 single point on a slab in our DFT code, with a search for lower electronic states, 5 runs (126 to 131 atoms): 41 to 1,547 s each on 16 vCPUs (AMD EPYC, Intel Xeon).", "a search for a fragment's poses with the learned potential PET-MAD (131 atoms): 1,690 s on 16 vCPUs (Intel Xeon).", "r²SCAN+rVV10 single point on a slab in our DFT code, with a search for lower electronic states, 2 runs (126 to 131 atoms): 203 to 452 s each on 16 vCPUs (AMD EPYC, Intel Xeon).", "optB88-vdW single point on a slab in our DFT code, with a search for lower electronic states, 2 runs (126 to 131 atoms): 110 to 150 s each on 16 vCPUs (Intel Xeon).", "RPBE single point on a slab in our DFT code, with a search for lower electronic states, 2 runs (126 to 131 atoms): 60 to 74 s each on 16 vCPUs (AMD EPYC).", "r²SCAN+rVV10 single point on a slab in our DFT code, with a search for lower electronic states, 2 runs (126 to 131 atoms): 659 to 729 s each on 32 vCPUs (AMD EPYC, Intel Xeon).", "rev-vdW-DF2 force constants of an adsorbate by finite differences in our DFT code (131 atoms): 1,536 s on 16 vCPUs (Intel Xeon)."]}